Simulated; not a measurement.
{"series": "XPS lines: H beside an impurity on one O site of amorphous InGaZn₄O₇ (at O123) in a stack of amorphous Al₂O₃ on amorphous InGaZn₄O₇, by the impurity", "what_changes": "the impurity. The atom with the hole differs too, as each member says", "about": "These values are gathered from the members' own records, and the series may have further members that aren't given here. A pair of members is compared in the methods that have both. The methods disagree on it if two put it in opposite orders, each by more than any stated margin, and it's otherwise too close to tell if one is within that margin. Signs are counted likewise. A percentage is null where the mean size is within the margin. Agreement between methods doesn't show that they're right.", "quantities": [{"quantity": "the change that the defect makes in an atom's O 1s binding energy, in eV, with the defect in charge 0", "methods_and_checks": ["XPS binding energies by ΔSCF in VASP 6.6.1, with plane waves to 420 eV and PAW potentials, in the screened hybrid HSE06, the meta-GGA r²SCAN and the GGA PBEsol, each self-consistent. A binding energy is the total energy with one core electron taken from one atom, less the ground state's, with the atoms held. The valence electrons relax about the hole. The hole is spherical and has no spin, and the other core electrons are frozen, so there are no multiplets, spin–orbit splittings, satellites or widths. The structures were relaxed beforehand in our DFT code's HSE06. The runs have the one k-point (¼, ¼, ¼). The electron leaves the cell, and the hole's periodic images are removed by this study's own solution of Komsa and Pasquarello's model, with the layers' calculated optical permittivities. That leaves a lone hole at its nearest interface, with the thick layer on each side going on for ever, and with any layer of under 8.5 Å between them as it is. No layer has free carriers. The defect has the lowest form that a search found near its site, from starts that were built by rule or proposed by learned potentials. It's named as it was built, and its bonds show what it became. Only a few of the added and near atoms have a hole. Most near ones were picked for a bond to an added atom or for the largest change of their potential in our DFT code, so they aren't typical. Each charge has the spin that a search for lower electronic states found in our DFT code, and keeps it with the hole. Of the charges that stayed at the defect, those given are up to three that HSE06 has lowest as the Fermi level crosses the upper half of the gap of amorphous InGaZn₄O₇, with the one at its top, and the neutral one of a bare O vacancy. None under −4 was tried, and those over +4 only for some impurities and added protons. The defect's own images are removed by that model too, with static permittivities, and its cell is lined up with the clean stack at the far atoms. Each binding energy is calculated as a difference from the same line in a gas, and put on an absolute scale by the measured O 1s at 539.9 eV in H₂O (as given in Huang, J. Chem. Theory Comput., 20, 7990, 2024). A shift uses no measured value. The valence edge of amorphous InGaZn₄O₇ is its bulk's, at the layer's middle in the clean stack, in each functional's own bands, and a crystal's includes spin–orbit coupling. Its distance from this cell's last filled level is our DFT code's, with r²SCAN's for PBEsol. A measurement from the Fermi level is higher by that level's height over the edge. Against measurements, this study's HSE06 values (r²SCAN's at metals) were off on average by 0.32 eV (28.4%) in 55 shifts of atoms at interfaces or defects (with the right sign in 50 of the 51 of 0.3 eV or more), 0.33 eV (12.1%) in 16 shifts between layers (with the right sign in 16 of the 16 of 0.3 eV or more) and 0.42 eV (42% of a typical shift of 1 eV) in 38 lines counted from another element's or from a metal's Fermi level. Our marks are 25% with nine right signs in ten for each of the first two groups, and 0.5 eV for the third. By those, the first misses. Without GeO₂'s values, whose miss led us to change Ge's PAW file, the first group was 0.29 eV (26.6%) off, and the first misses. 49 more measured values have no calculated one. A measured peak's assignment to a bonding is itself often inferred, and some were measured on another shell, as Ga's and Ge's 3d. Of the shifts in the first two groups, O's 12 were 0.50 eV (32.1%) off. As a test of the frozen core, HSE06's shifts between gas molecules were set against all-electron ΔSCF in PySCF: O 1s was, on average over 15 shifts, 0.02 eV (1%) off. Each value is one atom's, in one small model, and atoms of one bonding differ by a few tenths of an eV in a glass. The core is frozen but for the hole."], "members": [{"member": "C in place of O, with H (built at O123), 1.4 Å into the amorphous InGaZn₄O₇ from interface 1: O245, bonded to the added H, with bonds to one Al, one H and one Zn", "note": "With the defect in charge 0, Zn61 lies 1.7 Å from its own site in the clean stack; 36 bonds beyond the defect's own atoms have formed or broken, so the changes include a rearrangement of the stack."}, {"member": "C in place of O, with H (built at O123), 1.4 Å into the amorphous InGaZn₄O₇ from interface 1: O91, 3.0 Å from the defect's centre, with bonds to two Zn, one Ga and one In", "note": "With the defect in charge 0, Zn61 lies 1.7 Å from its own site in the clean stack; 36 bonds beyond the defect's own atoms have formed or broken, so the changes include a rearrangement of the stack."}, {"member": "N in place of O, with H (built at O123), 1.7 Å into the amorphous InGaZn₄O₇ from interface 1: O239, 3.4 Å from the defect's centre, with bonds to two Al and two Zn", "HSE06": 0.09, "r²SCAN": 0.09, "PBEsol": 0.09}]}, {"quantity": "the change that the defect makes in an atom's Zn 2p binding energy, in eV, with the defect in charge 0", "methods_and_checks": ["XPS binding energies by ΔSCF in VASP 6.6.1, with plane waves to 420 eV and PAW potentials, in the screened hybrid HSE06, the meta-GGA r²SCAN and the GGA PBEsol, each self-consistent. A binding energy is the total energy with one core electron taken from one atom, less the ground state's, with the atoms held. The valence electrons relax about the hole. The hole is spherical and has no spin, and the other core electrons are frozen, so there are no multiplets, spin–orbit splittings, satellites or widths. The structures were relaxed beforehand in our DFT code's HSE06. The runs have the one k-point (¼, ¼, ¼). The electron leaves the cell, and the hole's periodic images are removed by this study's own solution of Komsa and Pasquarello's model, with the layers' calculated optical permittivities. That leaves a lone hole at its nearest interface, with the thick layer on each side going on for ever, and with any layer of under 8.5 Å between them as it is. No layer has free carriers. The defect has the lowest form that a search found near its site, from starts that were built by rule or proposed by learned potentials. It's named as it was built, and its bonds show what it became. Only a few of the added and near atoms have a hole. Most near ones were picked for a bond to an added atom or for the largest change of their potential in our DFT code, so they aren't typical. Each charge has the spin that a search for lower electronic states found in our DFT code, and keeps it with the hole. Of the charges that stayed at the defect, those given are up to three that HSE06 has lowest as the Fermi level crosses the upper half of the gap of amorphous InGaZn₄O₇, with the one at its top, and the neutral one of a bare O vacancy. None under −4 was tried, and those over +4 only for some impurities and added protons. The defect's own images are removed by that model too, with static permittivities, and its cell is lined up with the clean stack at the far atoms. Each binding energy is calculated as a difference from the same line in a gas, and put on an absolute scale by the measured Zn 2p₃/₂ at 1029.1 eV in Zn (as given in J. Chem. Phys., 68, 696, 1978). A shift uses no measured value. The valence edge of amorphous InGaZn₄O₇ is its bulk's, at the layer's middle in the clean stack, in each functional's own bands, and a crystal's includes spin–orbit coupling. Its distance from this cell's last filled level is our DFT code's, with r²SCAN's for PBEsol. A measurement from the Fermi level is higher by that level's height over the edge. Against measurements, this study's HSE06 values (r²SCAN's at metals) were off on average by 0.32 eV (28.4%) in 55 shifts of atoms at interfaces or defects (with the right sign in 50 of the 51 of 0.3 eV or more), 0.33 eV (12.1%) in 16 shifts between layers (with the right sign in 16 of the 16 of 0.3 eV or more) and 0.42 eV (42% of a typical shift of 1 eV) in 38 lines counted from another element's or from a metal's Fermi level. Our marks are 25% with nine right signs in ten for each of the first two groups, and 0.5 eV for the third. By those, the first misses. Without GeO₂'s values, whose miss led us to change Ge's PAW file, the first group was 0.29 eV (26.6%) off, and the first misses. 49 more measured values have no calculated one. A measured peak's assignment to a bonding is itself often inferred, and some were measured on another shell, as Ga's and Ge's 3d. As a test of the frozen core, HSE06's shifts between gas molecules were set against all-electron ΔSCF in PySCF: Zn 2p was, on average over 2 shifts, 0.07 eV (5%) too small. Each value is one atom's, in one small model, and atoms of one bonding differ by a few tenths of an eV in a glass. The core is frozen but for the hole."], "members": [{"member": "C in place of O, with H (built at O123), 1.4 Å into the amorphous InGaZn₄O₇ from interface 1: Zn61, bonded to the added C, with bonds to three O and one C", "note": "With the defect in charge 0, Zn61 lies 1.7 Å from its own site in the clean stack; 36 bonds beyond the defect's own atoms have formed or broken, so the changes include a rearrangement of the stack.", "HSE06": -0.06, "r²SCAN": -0.05, "PBEsol": -0.09}, {"member": "N in place of O, with H (built at O123), 1.7 Å into the amorphous InGaZn₄O₇ from interface 1: Zn61, 2.0 Å from the defect's centre, with bonds to three O", "HSE06": 0.26, "r²SCAN": 0.26, "PBEsol": 0.25}], "agreement": {"margin": 0.1, "all methods": {"on_each_member's_sign": {"agree": 1, "disagree": 0, "too_close_to_tell": 1}, "on_each_pair's_order": {"agree": 1, "disagree": 0}}, "r²SCAN against HSE06": {"on_each_member's_sign": {"agree": 1, "disagree": 0, "too_close_to_tell": 1}, "on_each_pair's_order": {"agree": 1, "disagree": 0}, "mean_difference": 0.005, "mean_absolute_difference_as_percent_of_the_mean_size": 3.1, "mean_absolute_difference_in_changes_between_members_as_percent_of_their_mean_size": 3.1}, "PBEsol against HSE06": {"on_each_member's_sign": {"agree": 1, "disagree": 0, "too_close_to_tell": 1}, "on_each_pair's_order": {"agree": 1, "disagree": 0}, "mean_difference": -0.02, "mean_absolute_difference_as_percent_of_the_mean_size": 12.5, "mean_absolute_difference_in_changes_between_members_as_percent_of_their_mean_size": 6.2}}}]}